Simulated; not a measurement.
{"formula": "NaTl2PuI6", "space_group": "R3", "property": "magnetic ground state among collinear orders", "method": {"name": "r²SCAN+U (U = 1 eV on Pu)", "program": "dft", "known_error": "Our tests don't give its error for the magnetic order of a compound of Np or Pu, and it can choose the wrong order, or give one to a crystal that really has none."}, "notes": ["The moments are spins alone, and a site's is that within a sphere whose radius is about 0.4 of its atom's shortest bond.", "The values with spin–orbit coupling rest on a further run, with no atom moved and the spins started along c. All the others leave it out. A small change in an actinide's spin doesn't show that the coupling matters little.", "The moments on plutonium are the spins alone, without the orbital moment, which opposes the spin and is usually as large or larger. The real moments on plutonium, and their order, may be quite different, or they may vanish. With five 5f electrons plutonium's real moment is about 1 μB at most, and with six it is zero, so a larger spin here doesn't mean a larger real moment."], "caution": "Some of these results are doubtful; see the notes after them.", "structure": {"cell": {"a": 8.494, "c": 21.479}, "sites": [["Na", "3a", 0, 0, 0], ["Tl", "3a", 0, 0, 0.2046], ["Tl", "3a", 0, 0, 0.7107], ["Pu", "3a", 0, 0, 0.5044], ["I", "9b", 0.0191, 0.6179, 0.2589], ["I", "9b", 0.0658, 0.3329, 0.0919]], "relaxed_in": "r²SCAN+U (U = 1 eV on Pu)", "starting_structure": "a calculated one from the Alexandria database"}, "values": {"magnetic_order": "ferromagnetic", "kind_of_order_is_decided_in_this_method": false, "net_moment_μB_per_formula_unit": 5.0, "magnetisation_T": 0.13, "site_moments_μB": {"Pu": 4.93}, "with_spin_orbit": {"sizes_of_spin_moments_μB": {"Pu": 4.76}, "net_spin_moment_μB_per_formula_unit": 4.86}, "without_it_on_the_same_k_points": {"sizes_of_spin_moments_μB": {"Pu": 4.93}, "net_spin_moment_μB_per_formula_unit": 5.0}, "list_of_orders": [{"order": "spins opposed in half of the Pu–Pu pairs at 8.48 Å and all at 8.67 Å", "energy_meV_per_magnetic_atom": -0.1}, {"order": "spins opposed in all of the Pu–Pu pairs at 8.48 Å and all at 8.67 Å", "energy_meV_per_magnetic_atom": 0.0}, {"order": "parallel spins", "energy_meV_per_magnetic_atom": 0}, {"order": "spins opposed in none of the Pu–Pu pairs at 8.48 Å and all at 8.67 Å", "energy_meV_per_magnetic_atom": 0.0}]}, "ground_state": {"method": "r²SCAN+U", "program": "dft", "energy_above_hull_meV_per_atom": 13}, "notes_on_the_results": {"notes": ["By their coarse meshes of k-points, the list's energies can be several meV off.", "The magnetic order is undecided, since the lowest states are too close to rank with confidence. One of them has opposed spins and no net moment, and the values are for another. The spins lie 8.5 Å or more apart and hardly couple, so they would be paramagnetic at all but the lowest temperatures.", "No state is clearly lower than this one, of those found from eight collinear starts. The list's distances and energies, per Pu, are from rougher runs with fewer k-points, on the structure relaxed from parallel spins. With the full k-points, and relaxed only where that promised a gain, the best other state lies 0.1 meV per Pu lower. That is so slight that parallel spins are shown by convention. The gap depends on the order: in r²SCAN+U and on the same k-points, another state, with opposed spins and no net moment, has a gap that is 0.07 eV wider. The list leaves out further states, from +0.1 up.", "An order of the f orbitals strains the crystal by up to 0.3% and shifts atoms by up to 0.01 Å, which is averaged out in the structure that is given.", "The electrons with a U may settle in several states, and this is the lowest that a search found in this cell. The orbitals with a U have less symmetry than the starting structure, and the atoms were free to follow. A run that starts from free atoms' orbitals, with high parallel spins, ends instead in another insulating state. That lies 5 meV per atom above the lowest state that a search of the orbitals finds, with both on a starting guess that a learned potential had relaxed and DFT hadn't."]}}